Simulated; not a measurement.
{"formula": "Ag5PTe2S4", "space_group": "Amm2", "property": "Bader charges", "method": {"name": "r²SCAN, with Bader's analysis of the density", "program": "our DFT code", "known_error": "In our tests on over 100 crystals, our DFT code's and VASP's mean charges of an element differed by 0.01 e in the median, and by about 0.3 e at most, in perchlorates, where our DFT code's match a calculation with all the electrons."}, "notes": ["A Bader charge is not an oxidation state: in a salt it's usually smaller, and in an alloy it also counts how the atoms share the space.", "Our own script averages the atoms' charges, and gives any maximum of the density on a bond between two like atoms of a non-metal or metalloid to those atoms.", "Electrons between the atoms, as in an electride, count as an atom's unless the density has a maximum there.", "The values leave out spin–orbit coupling.", "The remaining notes are on the crystal's structure and ground state.", "r²SCAN puts Cu's and Ag's filled d levels too high, so such a compound's gap is typically 0.6 to 1.1 eV too narrow, and can close."], "caution": "The crystal's structure or ground state is in some doubt; see the notes after the results.", "structure": {"cell": {"a": 8.122, "b": 11.339, "c": 6.024}, "sites": [["Ag", "2a", 0, 0, 0], ["Ag", "8f", 0.2972, 0.1884, 0.4881], ["P", "2b", 0.5, 0, 0.0679], ["Te", "4d", 0, 0.205, 0.7283], ["S", "4c", 0.289, 0, 0.2592], ["S", "4e", 0.5, 0.1476, 0.8657]], "relaxed_in": "r²SCAN", "starting_structure": "a calculated one from the Alexandria database"}, "values": {"mean_charges_e": {"Ag": 0.37, "P": 1.41, "Te": -0.21, "S": -0.71}, "mean_basin_volumes_Å3": {"Ag": 20.9, "P": 11.0, "Te": 32.7, "S": 24.1}}, "ground_state": {"method": "r²SCAN", "program": "our DFT code", "energy_above_hull_meV_per_atom": 61, "magnetic_order": "none"}, "notes_on_the_results": {"notes": ["The remaining notes are on the crystal's structure and ground state.", "Started from a learned potential's guess instead, DFT relaxes the crystal into another form, with space group Amm2 and 23.53 Å³ per atom, which is 11 meV per atom lower, and which the energy above the hull doesn't count."]}, "run_times": {"this_property": ["Our DFT code, r²SCAN single point with Bader charges (12 atoms, 144 k-points): 35 s on 4 vCPUs (AMD EPYC)."]}}